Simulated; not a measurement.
{"formula": "Hg3CdS4", "space_group": "I-42m", "property": "core-level binding energy in X-ray photoemission", "of": {"line": "Cd 3d5/2"}, "method": {"name": "HSE06 without the valence electrons' spin–orbit coupling, with a core electron taken out of one atom in a supercell of 64 atoms, and the valence electrons relaxed (ΔSCF)", "program": "dft", "known_error": "In our tests without moments, this calculation in HSE06 put 15 measured lines of elements past Ti too low by 0.4 to 2.8 eV, so only differences between one element's crystals should be set against measurements."}, "notes": ["The hole leaves the supercell charged. The DFT code adds 0.18 eV for its periodic images, with the electrons' permittivity of 9.5 to 9.6 that it gives in r²SCAN.", "Counted from the valence band's top, an energy tells as much of that top as of the atom's charge, and a spectrum that is counted from the Fermi level would lie higher.", "The energies are the calculation's own, with no measured line to set their scale. In the supercell, the DFT code's search for a lower state of the electrons was off. Satellites, vibrations and surfaces are left out.", "The remaining notes are on the crystal's structure and ground state.", "The ground state's two gaps alone don't show whether spin–orbit coupling has inverted the bands."], "caution": "The crystal's structure or ground state is in some doubt; see the notes after the results.", "structure": {"cell": {"a": 5.883, "c": 11.767}, "sites": [["Hg", "2a", 0, 0, 0], ["Hg", "4d", 0, 0.5, 0.25], ["Cd", "2b", 0, 0, 0.5], ["S", "8i", 0.2484, 0.2484, 0.3758]], "relaxed_in": "r²SCAN+rVV10", "starting_structure": "a calculated one from the Alexandria database"}, "values": {"binding_energy_from_the_valence_band_top_eV": 401.62, "counted_from": "the valence band's top"}, "ground_state": {"method": "r²SCAN+rVV10", "program": "dft", "energy_above_hull_meV_per_atom": 35, "magnetic_order": "none"}, "notes_on_the_results": {"notes": ["The same calculation in plain r²SCAN gives 404.24 eV. Part of that difference is the core's own, and alike in all of the element's crystals.", "The remaining notes are on the crystal's structure and ground state.", "In r²SCAN+rVV10, a gap as narrow as this crystal's is often half the real one, or less."]}, "run_times": {"this_property": ["HSE06 single point (8 atoms, 72 k-points): 23 s on 16 vCPUs (AMD EPYC).", "r²SCAN DFPT permittivity and Born charges with their ground state (8 atoms, 147 k-points, 9×9×9 k-mesh for the density and further k-points of its own for the field's response): 63 s on 16 vCPUs (AMD EPYC).", "pydefect, image-charge correction: 2 s on 4 vCPUs (Intel Xeon).", "HSE06 ΔSCF core-level binding energy from a ground state and a spin-polarised core-hole run (64 atoms, 9 k-points): 42 min on 32 vCPUs (Intel Xeon).", "r²SCAN+rVV10 single point (8 atoms, 72 k-points): 5 s on 4 vCPUs (AMD EPYC).", "r²SCAN single point (8 atoms, 72 k-points): 10 s on 4 vCPUs (AMD EPYC).", "r²SCAN ΔSCF core-level binding energy from a ground state and a spin-polarised core-hole run (64 atoms, 9 k-points): 2.9 min on 16 vCPUs (AMD EPYC).", "Together these used 23 vCPU-hours."]}}